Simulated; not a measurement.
{"formula": "Al2CS", "space_group": "P-4m2", "property": "point defect", "of": {"defect": "Al vacancy"}, "method": {"name": "HSE06 supercell at one k-point, with the atoms held where r²SCAN left them after a search in PBEsol, and corrected for its size", "program": "VASP 6.6.1, with our DFT code for the band gap and the permittivities, and pydefect 0.10.1 for the correction"}, "notes": ["Charges from +3 to −3 were calculated, in a supercell of 64 atoms whose images lie 10.3 Å apart. There, at one mean-value k-point, away from Γ, VASP relaxed 37 defect structures with PBEsol, and then, with r²SCAN, the best at each charge that the defect held. A relaxation stops, often at its first step in the second functional, once it is predicted to gain under 4 meV more in the first or 8 meV in the second, and that gain is counted. One that runs out of steps may have up to 50 meV left. The size correction (after Kumagai and Oba) uses a static permittivity of 9.4 to 11.0 by axis.", "At a charge of −1 or above, the vacancy's holes can bond the anions around it in many ways. So further starting structures brought those anions together, or moved one towards the empty site. The most promising new structures, if any, were also relaxed in r²SCAN, and count where it finds them clearly lower. A still lower one isn't ruled out.", "Only the nearest neighbours are listed, so longer bonds may be left out.", "A shallow level's depth isn't the hybrid's own, since the model takes its mass and permittivity from the study in r²SCAN."], "caution": "Some of these results are doubtful; see the notes after them.", "values": {"host_band_gap_eV": 1.19, "stable_charges": [2, 1, 0], "further_charges_may_be_stable": true, "transition_levels": [{"charges": "+2/+1", "above_valence_band_eV": 0.34, "below_conduction_band_eV": 0.84}, {"charges": "+1/0", "above_valence_band_eV": 1.15, "below_conduction_band_eV": 0.04, "kind": "shallow donor"}]}, "structure": {"cell": {"a": 3.443, "c": 5.131}, "sites": [["Al", "2g", 0, 0.5, 0.1885], ["C", "1a", 0, 0, 0], ["S", "1c", 0.5, 0.5, 0.5]], "relaxed_in": "r²SCAN", "starting_structure": "a calculated one from the Open Quantum Materials Database"}, "ground_state": {"method": "r²SCAN", "program": "our DFT code", "energy_above_hull_meV_per_atom": 48, "magnetic_order": "none"}, "notes_on_the_results": {"notes": ["VASP then ran HSE06 on five of the defect's structures and on the perfect cell, with the atoms held. Those are the states that were stable in r²SCAN or might become so, and the hybrid hasn't tested any other charge. The valence-band top is the perfect cell's highest level, moved by r²SCAN's step from its k-point to the true top, and the gap of 1.2 eV is HSE06's by our DFT code.", "As the Fermi level rises through the gap, the defect's charge goes from +2 to +1, then 0. (+2/+1) lies 0.34 eV above the valence-band top and 0.84 eV below the conduction-band bottom. (+1/0) is shallow: no deeper state of its electron was found, and a hydrogen-like model with a calculated band mass of 0.28 free-electron masses binds it by roughly 0.039 eV. No negative state was found to be stable in the gap (though −1 misses by only 0.05 eV).", "Counting from the valence-band top, the study from r²SCAN's energies, in the same gap, has (+3/+2) at 0.03 eV; (+2/+1) at 0.34 eV; (+1/−1) at 1.12 eV.", "At a charge of +1, one C atom nearby moves 2.6 Å, into the empty site, and then has 1 C at 1.29 Å. At a charge of +2, with one unpaired electron and 44% of the atoms' spin on one S, one S atom nearby moves 2.2 Å, into the empty site, and then has 2 C at 1.80 Å.", "At a charge of +1, HSE06 leaves a force of 1.5 eV/Å, net of any in the perfect cell, on an atom, so that state might gain up to some tenths of an eV by relaxing.", "The study in r²SCAN has these doubts, which the hybrid hasn't tested. With the Fermi level at the valence-band top, C on Al's site and a distant vacancy of C together cost 1.4 eV less, so there this vacancy may turn into such a pair.", "The remaining notes are on the crystal's structure and ground state.", "The crystal lies 48 meV per atom above another structure of this formula, one from OQMD in space group I-42d.", "At its size, the gap in r²SCAN is typically 20 to 40% too narrow, by our tests, and can be under half the real one."], "on_the_method": {"known_error": "This sort of defect wasn't checked systematically, but donors' levels deeper than 0.1 eV were 0.3 eV from measured ones on average, and anion vacancies' 0.5 eV."}}, "run_times": {"this_property": ["Our DFT code, r²SCAN single point (4 atoms, 150 k-points): 5 s on 4 vCPUs (Intel Xeon).", "Our DFT code, HSE06 single point with band energies (4 atoms, 256 k-points, bands at 1 k-point): 13 s on 16 vCPUs (Intel Xeon).", "Our DFT code, r²SCAN single point with band energies (4 atoms, 432 k-points, bands at 4 k-points): 8 s on 4 vCPUs (Intel Xeon).", "Our DFT code, r²SCAN DFPT Γ-point phonons, permittivity and Born charges with their ground state (4 atoms, 256 k-points, further k-points of its own for the field's response): 20 s on 4 vCPUs (AMD EPYC).", "pydefect, finite-size charge corrections, 48 runs: 1 to 3 s each on 4 vCPUs (AMD EPYC), summing to 1.8 min.", "Its runs, timed or not, include those on the perfect crystal, and the semilocal search for the defect's structures."]}}